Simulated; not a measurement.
{"formula": "Cs3KSb2O5", "space_group": "Cm", "property": "spin–orbit splittings at the band edges", "method": {"name": "r²SCAN with spin–orbit coupling", "program": "dft", "known_error": "In our tests on 11 semiconductors with no atom heavier than tellurium, r²SCAN's split-off energies were typically 5% under the measured ones (in Carrier and Wei, arXiv:cond-mat/0403409), while its gaps are usually too narrow, and its spin splittings have had only one test against measurement (Sakano et al., arXiv:1205.3005)."}, "notes": ["The bands, and so the gap, were made self-consistent with spin–orbit coupling, with no atom moved.", "Coordinates of k are in the reciprocal axes of the conventional cell.", "The remaining notes are on the crystal's structure and ground state.", "The gap in r²SCAN+rVV10 is typically 20 to 30% too narrow, by our tests."], "structure": {"cell": {"a": 10.269, "b": 6.817, "c": 7.853, "beta": 99.93}, "sites": [["Cs", "2a", 0, 0, 0], ["Cs", "2a", 0.0184, 0, 0.5254], ["Cs", "2a", 0.3338, 0, 0.3529], ["K", "2a", 0.6688, 0, 0.6445], ["Sb", "2a", 0.3592, 0, 0.8507], ["Sb", "2a", 0.6644, 0, 0.1806], ["O", "2a", 0.5562, 0, 0.9402], ["O", "4b", 0.088, 0.2865, 0.2867], ["O", "4b", 0.357, 0.2178, 0.6963]], "relaxed_in": "r²SCAN+rVV10", "starting_structure": "a calculated one from the Open Quantum Materials Database"}, "values": {"r²SCAN_gap_without_the_coupling_eV": 3.28, "r²SCAN_gap_with_the_coupling_eV": 3.25, "valence_top_at": "near k = (0, 0.39, 0.5)", "conduction_bottom_at": "near k = (0, 0.22, 0.5)", "valence_spin_splitting_meV": 2, "conduction_spin_splitting_meV": 48}, "ground_state": {"method": "r²SCAN+rVV10", "program": "dft", "energy_above_hull_meV_per_atom": 21, "magnetic_order": "none"}, "notes_on_the_results": {"notes": ["Without the coupling, neither edge is a threefold level that lies clear of the other bands, so no split-off energy is given.", "Spins at the valence edge: the band's two branches lie 2.2 meV apart. The edge is a valley away from the k-points at which time reversal makes them meet, so it has no linear coefficient.", "Spins at the conduction edge: the band's two branches lie 48 meV apart, with their spins roughly along [1 0 −2]. The edge is a valley away from the k-points at which time reversal makes them meet, so it has no linear coefficient. Of such points the band comes nearest to the edge at the zone-boundary point k = (0, 0, 0.5), 88 meV higher, near which its branches part by 2αk, with α of 0.26 eV Å along [0 1 0] and next to nothing across it."]}, "run_times": {"this_property": ["r²SCAN single point, 2 runs (11 atoms): 13 s (36 k-points) and 31 s (144 k-points) on 4 vCPUs (Intel Xeon).", "r²SCAN single point with band energies (11 atoms, 36 k-points, bands at 78 k-points): 6 s on 16 vCPUs (AMD EPYC).", "r²SCAN single point with band energies, 2 runs (11 atoms, 36 k-points): 13 s (bands at 15 k-points) and 29 s (bands at 44 k-points) on 4 vCPUs (Intel Xeon).", "r²SCAN+SOC single point with band energies (11 atoms, 36 k-points, with a search for the band edges over many further k-points): 18 s on 16 vCPUs (AMD EPYC).", "Together these used 12 vCPU-minutes."]}}